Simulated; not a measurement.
{"formula": "SrRh2SnAs", "space_group": "P4/nmm", "property": "Bader charges", "method": {"name": "r²SCAN, with Bader's analysis of the density", "program": "our DFT code", "known_error": "In our tests on over 100 crystals, our DFT code's and VASP's mean charges of an element differed by 0.01 e in the median, and by about 0.3 e at most, in perchlorates, where our DFT code's match a calculation with all the electrons."}, "notes": ["Sites are numbered by element in the order of the structure's list, and are given only where an element's atoms differ by 0.05 e or more.", "A Bader charge is not an oxidation state: in a salt it's usually smaller, and in an alloy it also counts how the atoms share the space.", "Our own script averages the atoms' charges, and gives any maximum of the density on a bond between two like atoms of a non-metal or metalloid to those atoms.", "Electrons between the atoms, as in an electride, count as an atom's unless the density has a maximum there.", "The values leave out spin–orbit coupling."], "values": {"mean_charges_e": {"Sr": 1.4, "Rh": -0.67, "Sn": 0.28, "As": -0.34}, "charges_of_unlike_sites_e": {"Rh1": -0.34, "Rh2": -1.0}, "mean_basin_volumes_Å3": {"Sr": 17.7, "Rh": 21.1, "Sn": 20.9, "As": 19.6}}, "structure": {"origin_choice": 2, "cell": {"a": 4.32, "c": 10.751}, "sites": [["Sr", "2c", 0.25, 0.25, 0.2376], ["Rh", "2a", 0.75, 0.25, 0], ["Rh", "2c", 0.25, 0.25, 0.6487], ["Sn", "2b", 0.75, 0.25, 0.5], ["As", "2c", 0.25, 0.25, 0.877]], "relaxed_in": "r²SCAN", "starting_structure": "a calculated one from the Open Quantum Materials Database"}, "ground_state": {"method": "r²SCAN", "program": "our DFT code", "energy_above_hull_meV_per_atom": 23, "magnetic_order": "none"}, "run_times": {"this_property": ["Our DFT code, r²SCAN single point with Bader charges (10 atoms, 432 k-points): 28 s on 4 vCPUs (AMD EPYC)."]}}